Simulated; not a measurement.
{"property": "capture of carriers at a defect's level", "host": "zinc-blende InP", "formula": "InP", "space_group": "F-43m", "defect": "In on a site of P", "symbol": "In_P", "level": "(+4/+3)", "series": ["Capture at the levels of In_P in zinc-blende InP", "Capture at the (+4/+3) level of In_P in zinc-blende InP, alone and with a neighbouring defect", "Capture at the (+4/+3) level of defects on a site of P in zinc-blende InP", "Capture at the (+4/+3) level of In on an anion's site, in several hosts"], "method": "Every value is calculated by DFT, and not measured, in our plane-wave PAW DFT code. Each is under its method's name: the screened hybrid HSE06; DD-r²SCAN, which is r²SCAN with a share of 1/ε∞ = 0.103 of unscreened exact exchange; the middle-range hybrid HISS; or plain r²SCAN, whose gap is too narrow. The cell has 216 sites, on r²SCAN's lattice, with one mean-value k-point and smooth cutoffs centred on 300 eV (HSE06 and HISS) and 360 eV (DD-r²SCAN and r²SCAN). Each charge's start came from a search of many sites, shapes and spins in r²SCAN and HSE06. HSE06 relaxed those starts. To find two states that a downhill path joins, one charge's structure is then given the other charge and relaxed. Each method relaxed both states at those spins, and followed each along the line through the minima, with closed shells kept unpolarised. Lower electronic states were searched for at both minima's structures, and not at the other points. The points take a looser SCF tolerance than the default, which moved a test's energy by under 0.2 meV. Where the carrier leaves its orbital on the defect, the difference of the two curves is extended as a straight line. Levels have Kumagai and Oba's correction (Phys. Rev. B 89, 195205), and count from that method's own band edges. The ions beyond the cell are added, as a second vibration that a point charge displaces, to the relaxation energies, Huang–Rhys factors, light, barriers and cross-sections. Cross-sections follow Alkauskas, Yan and Van de Walle (Phys. Rev. B 90, 075202), on each method's anharmonic curves. All take HSE06's electron–phonon coupling with the bands within 26 meV of the edge, uncorrected for the cell's charge, and a point charge's Sommerfeld factor at HSE06's harmonic mean mass. That analysis is by our own code. There is no spin–orbit coupling, dispersion term, vibrational entropy or narrowing of the gap by vibrations.", "lab_check": {"result": "This kind missed most of the marks that were set before it was compared with measurements. Only its levels passed. The figures are HSE06's, mostly for Si, Ge and GaN, and no gate oxide or silicon nitride was checked.", "levels": "Passed in HSE06 and DD-r²SCAN, and missed in the other two. 55 of 57 were found, and missed by 0.13 eV on average (10% of the gap), and by up to 0.67. DD-r²SCAN's missed by 0.13, HISS's by 0.18 and r²SCAN's by 0.28. Differences within a host missed by 0.14 eV, which is 90% of their mean size, though those over 0.2 eV had the right sign in 93% of pairs. The only three in oxides (Ga₂O₃ and ZnO) were all about 0.4 eV too shallow (34 to 71% of their depth). HSE06's gaps of GaN and AlN are 8% too narrow, and the other hybrids' 5 to 16% too wide. Oxides' gaps may be further off.", "relaxation_energies": "Missed. 20 were too large by 0.17 eV on average (53% of the measured mean), as an offset and not a factor, and the other hybrids' were larger still. In GaN about 0.07 eV of that comes from how the measured ones are defined. Changes within a host were good to 28%, and those over 0.1 eV had the right sign in 96% of pairs. Ten phonon energies were 37% too low, largely as they leave out the ions beyond the cell.", "light": "Missed. All 16 energies were too low, by 0.45 eV on average (17%; DD-r²SCAN's missed by 12% and HISS's by 11%) and by up to 1.3 in ZnO, though changes over 0.2 eV within a host all had the right sign. Ten widths in GaN were within 11% on average, but their order was unreliable.", "cross_sections": "Missed badly. 30 of 44 got a value. The 16 that release under three times their relaxation energy were off by a median factor of 10, and by up to 10⁵. The other 14 were off by a median factor of about 6,000, and by up to 10¹⁰ or more, nearly all too low, as were all 7 at attractive centres.", "barriers": "Missed. The cross-sections' own had a value for only 11, which missed by 0.02 eV on average, or as much as their size. Of the 16 classical barriers on the curves, 8 were under 0.1 eV, and the rest were 0.12 to 2.3 eV. So a high barrier or a small cross-section here doesn't show that the real capture is slow."}, "known_error": "A random sample, of 69 levels of 25 defects, was repeated in HSE06 in a cell about twice as large, at one k-point. In gaps over 2 eV the levels moved by 0.3% of the gap on average, the relaxation energies by 1.5% of their mean and the barriers by 5% of theirs. In narrower gaps those were 1.3%, 7% and 27%, the last mostly in a few cases. Cross-sections typically moved under twofold, but at worst by over 10⁵ (in Ge). By the later, fuller set of those repeats, about one in nine distances between the minima, and one in seven Huang–Rhys factors, moved by 10% or more. Searching 26 crossings in all coordinates changed their barriers by about 20% of their mean, and lowered 5 by over 0.1 eV. In a small cell, VASP's HSE06 repeated 172 sums of the two relaxation energies to 0.3% of their mean in the wider gaps, and to 0.5% in the narrower. In one more it ended in another electronic state, and was 55% higher. A barrier that rests on an extended curve is rough. Searching 47 defects again, with three times the random moves, found a state that was over 0.1 eV lower at 5 of their 154 stable charges (3%), all in oxides.", "definitions": "Q is the mass-weighted distance along the straight line from the higher charge's minimum (x = 0) to the lower's (x = 1). A charge's relaxation energy is its energy at the other's structure above its own minimum. Its phonon energy is from the cell's curvature along Q about that minimum, and its Huang–Rhys factor counts the phonons in its relaxation. A barrier on the curves is the least classical energy at which the two states meet, with the carrier at its band's edge. Tunnelling or a crossing off the line can make a real activation energy far lower, and a repulsive centre's field adds to it. Marcus's is (released − λ)²/4λ, for the mean relaxation energy λ, where the two are within twofold. A capture is inverted if it releases more than the final charge's relaxation energy. Light's energies are vertical ones, between the level and that band's edge. They're given where they lie in the gap and both charges keep the carrier on the defect, and don't show that it glows. A width is at half height, for a Gaussian. It takes one vibration along the line for all those in the cell, and so is narrower than they would give wherever soft and stiff ones both take part. A cross-section is for direct capture by many phonons alone, into one final structure, and is the coefficient over √(3kT/m), with the density-of-states mass. It leaves out capture through excited or hydrogen-like states, other vibrations, Auger capture and light, so a real one can be far larger. The carrier is taken to be in its band, though many oxides trap holes by themselves. A host's atom between the sites, with an empty site beside it, has sometimes just swung aside by about 1 Å, with its bonds whole. A small v is a vacancy.", "notes_with_values_in_HSE06_unless_they_name_another_method": ["Some of these results are doubtful; see the notes after them."], "band_gap_eV": {"HSE06": 1.35, "DD-r²SCAN": 1.48, "HISS": 1.73, "r²SCAN": 1.03}, "level_above_valence_band_eV": {"HSE06": 0.34, "DD-r²SCAN": 0.29, "HISS": 0.47, "r²SCAN": -0.05}, "distance_between_the_minima_u½Å": {"HSE06": 7.19, "DD-r²SCAN": 7.79, "HISS": 7.23, "r²SCAN": 17.81}, "longest_move_of_an_atom_Å": {"HSE06": 0.54, "DD-r²SCAN": 0.62, "HISS": 0.55, "r²SCAN": 1.61}, "part_of_each_relaxation_energy_from_ions_beyond_the_cell_eV": 0.03, "states": [{"charge": 4, "net_spin_μB": 0, "structure_in_HSE06": "One In lies between the sites, with 3 P at 2.86 Å and 6 In at 3.11 to 3.54 Å. A 4-fold site of P is empty, 1.87 Å from the In.", "relaxation_is_a_rough_one_from_an_extended_curve_in": "r²SCAN", "relaxation_energy_eV": {"HSE06": 0.53, "DD-r²SCAN": 0.54, "HISS": 0.6, "r²SCAN": 0.56}, "phonon_energy_meV": {"HSE06": 11, "DD-r²SCAN": 11, "HISS": 11, "r²SCAN": 10}, "Huang_Rhys_factor": {"HSE06": 48.0, "DD-r²SCAN": 49.0, "HISS": 52.0, "r²SCAN": 53.0}}, {"charge": 3, "net_spin_μB": 1, "structure_in_HSE06": "One In lies between the sites, with 3 In at 2.88 to 3.06 Å and 3 P at 3.01 to 3.30 Å. A 4-fold site of P is empty, 1.32 Å from the In.", "relaxation_energy_eV": {"HSE06": 0.48, "DD-r²SCAN": 0.55, "HISS": 0.55, "r²SCAN": 0.56}, "phonon_energy_meV": {"HSE06": 9, "DD-r²SCAN": 8, "HISS": 9, "r²SCAN": 5}, "Huang_Rhys_factor": {"HSE06": 52.0, "DD-r²SCAN": 67.0, "HISS": 56.0, "r²SCAN": 99.0}}], "electron_capture": {"reaction": "In_P(+4) + e⁻ → In_P(+3)", "centre": "attractive", "energy_released_eV": {"HSE06": 1.01, "DD-r²SCAN": 1.19, "HISS": 1.25, "r²SCAN": 1.08}, "barrier_rests_on_an_extended_curve_in": "HSE06, DD-r²SCAN, HISS and r²SCAN", "barrier_on_the_curves_eV": {"HSE06": 0.12, "DD-r²SCAN": 0.25, "HISS": 0.22, "r²SCAN": 0.25}, "Marcus's_barrier_eV": {"HSE06": 0.13, "DD-r²SCAN": 0.19, "HISS": 0.2, "r²SCAN": 0.12}, "emitted_light_eV": {"HSE06": 0.53, "DD-r²SCAN": 0.64, "HISS": 0.71, "r²SCAN": 0.52}, "doubts_on_the_cross_section": "The coupling along the line is very weak, as it is where symmetry forbids it, so other vibrations, or a band just past the edge, may carry the capture. An attractive centre often captures much faster through its hydrogen-like states.", "direct_multiphonon_cross_section_at_300_K_cm²": {"HSE06": 3.4e-20, "DD-r²SCAN": 6.2e-22, "HISS": 1.1e-21}, "its_range_among_the_hybrids_in_decades": 1.7, "in_HSE06": {"coupling_eV_per_u½Å": 0.0, "coupling_taken_at": "In_P(+3)", "Sommerfeld_factor_at_300_K": 15.0, "coefficient_at_300_K_cm³_per_s": 1.4e-12, "cross_section_cm²": {"150 K": 3.6e-21, "450 K": 7.5e-20}, "its_activation_energy_near_300_K_eV": 0.06}}, "hole_capture": {"reaction": "In_P(+3) + h⁺ → In_P(+4)", "centre": "repulsive", "energy_released_eV": {"HSE06": 0.34, "DD-r²SCAN": 0.29, "HISS": 0.47, "r²SCAN": -0.05}, "barrier_on_the_curves_eV": {"HSE06": 0.02, "DD-r²SCAN": 0.04, "HISS": 0.01, "r²SCAN": 0.23}, "Marcus's_barrier_eV": {"HSE06": 0.01, "DD-r²SCAN": 0.03, "HISS": 0.0, "r²SCAN": 0.17}, "absorbed_light_that_frees_the_carrier_eV": {"HSE06": 0.82, "DD-r²SCAN": 0.84, "HISS": 1.02, "r²SCAN": 0.51}, "doubts_on_the_cross_section": "In HSE06 the curves cross close to the minimum at which the coupling was taken, where a coupling that is linear in the move vanishes, so the cross-section may be off tenfold or more, mostly by being too small.", "direct_multiphonon_cross_section_at_300_K_cm²": {"HSE06": 3.2e-18, "DD-r²SCAN": 3.7e-18}, "its_range_among_the_hybrids_in_decades": 0.1, "in_HSE06": {"coupling_eV_per_u½Å": 0.019, "coupling_taken_at": "In_P(+3)", "Sommerfeld_factor_at_300_K": 0.001, "coefficient_at_300_K_cm³_per_s": 4.6e-11, "cross_section_cm²": {"150 K": 2.7e-19, "450 K": 8.8e-18}, "its_activation_energy_near_300_K_eV": 0.07}}, "agreement_between_methods": {"the_level_lies": {"in the gap's lower half": "HSE06, DD-r²SCAN and HISS", "outside the gap": "r²SCAN"}, "the_lower_barrier_on_the_curves_is": {"the hole's": "HSE06, DD-r²SCAN and HISS", "neither, within 0.05 eV or both too high": "r²SCAN"}, "the_electron's_capture_is": {"inverted": "HSE06, DD-r²SCAN, HISS and r²SCAN"}, "the_hole's_capture_is": {"not inverted": "HSE06, DD-r²SCAN, HISS and r²SCAN"}, "range_of_λ_among_the_hybrids_as_percent_of_its_mean": 13}, "atoms_in_HSE06": {"orbital_that_takes_the_carrier": "By Löwdin's projections at x = 0.4 and one k-point, which can make like atoms differ, it has 25% on In1 (mostly p), 14% on In5 (mostly p), 14% on In3 (mostly p), 7% on P3 (mostly p) and 7% on P1 (mostly p), and 6% on the half of the atoms that is furthest from the defect.", "bonds_and_near_distances_that_change_most_Å_from_+4_to_+3": ["P1–In1 2.863 → 3.299", "P3–In1 2.865 → 3.298", "In5–In1 3.116 → 2.884", "In3–In1 3.115 → 2.883", "P2–In1 2.865 → 3.014", "In6–P1 2.708 → 2.604"], "columns": "atom | place at x = 0, in Å from the defect's middle | move to x = 1, in Å | moments at x = 0 and 1, in μB | Bader charges likewise", "nearest_atoms": ["In1 | -0.54 0.54 -0.54 | 0.28 -0.37 0.28 | 0.00 0.25 | 0.43 0.31", "P1 | 0.50 2.43 -2.43 | 0.03 0.07 -0.03 | 0.00 0.07 | -1.04 -1.00", "P2 | -2.43 -0.50 -2.43 | 0.08 0.02 0.08 | 0.00 -0.01 | -1.04 -1.02", "P3 | -2.43 2.43 0.50 | -0.03 0.07 0.03 | 0.00 0.07 | -1.04 -1.00", "In2 | 2.33 -2.33 2.33 | -0.01 0.02 -0.01 | 0.00 0.00 | 0.93 0.92", "In3 | -1.23 1.23 2.42 | 0.02 -0.12 -0.12 | 0.00 0.14 | 0.88 0.77", "In4 | -1.23 -2.42 -1.23 | -0.05 -0.12 -0.04 | 0.00 0.01 | 0.88 0.86", "In5 | 2.42 1.23 -1.23 | -0.13 -0.12 0.02 | 0.00 0.14 | 0.88 0.78", "In6 | 2.08 3.98 -3.98 | -0.03 0.00 0.02 | 0.00 0.02 | 0.98 0.98"]}, "curves_in_HSE06": {"columns": "x | Q in u½Å | the cell's energy in eV above its own minimum, of In_P(+4) | of In_P(+3). Brackets mark a point that the curve leaves out, as one charge's electrons are changing their state there or before it, and a dash one that wasn't obtained.", "points": ["-1.66 | -11.92 | 2.587 | (3.108)", "-1.25 | -8.99 | 1.413 | (1.976)", "-0.86 | -6.19 | 0.628 | (1.187)", "-0.47 | -3.39 | 0.173 | (0.691)", "0.00 | 0.00 | 0.000 | (0.451)", "0.20 | 1.44 | 0.026 | 0.331", "0.40 | 2.88 | 0.098 | 0.183", "0.60 | 4.32 | 0.206 | 0.080", "0.80 | 5.75 | 0.344 | 0.020", "1.00 | 7.19 | 0.503 | 0.000", "1.53 | 10.99 | 0.969 | 0.129", "2.08 | 14.96 | (1.465) | 0.501", "2.63 | 18.94 | (2.024) | 1.058", "3.18 | 22.91 | – | 1.796"]}, "host_crystal": {"primitive_cell_Å": ["2.9534 -2.9534 0.0000", "-2.9534 0.0000 -2.9533", "2.9534 2.9534 0.0000"], "supercell_matrix": [[-3, -6, -3], [-3, 0, 3], [-3, 0, -3]], "nearest_image_Å": 17.7, "means_over_directions_in_r²SCAN": {"optical_permittivity": 9.74, "static_permittivity": 12.7, "mean_longitudinal_optical_phonon_meV": 42}, "masses_of_one_band_and_valley_in_HSE06": {"electron": {"density_of_states": 0.081, "harmonic_mean": 0.081}, "hole": {"density_of_states": 0.68, "harmonic_mean": 0.17}}}, "notes_on_the_results": {"notes_with_values_in_HSE06_unless_they_name_another_method": ["In_P(+3) is never the lowest charge (a negative U), by at least 0.20 eV: +4 and +2 are equal at 0.14 eV from the valence band's edge.", "In HSE06, DD-r²SCAN, HISS and r²SCAN the carrier changes its orbital on the defect between the minima. The curves keep to one orbital, so barriers beyond that change are less sure.", "In DD-r²SCAN and r²SCAN an atom moves by over 0.6 Å, so one straight vibration describes the change only roughly.", "In r²SCAN an atom ended over 0.25 Å from its start, so the values are for another structure than HSE06's.", "In r²SCAN the level lies outside the gap, so one of the two charges would give up its carrier to a band.", "In this host bonds that should be equal can come out slightly unequal. "]}, "run_times": ["HSE06 relaxation and search for lower electronic states in our DFT code, 3 runs (216 atoms): 27 to 71 s each on one H100.", "HSE06 in our DFT code: both charges' relaxations, the points of both curves, and the searches for lower electronic states (216 atoms): 299 s on one H100.", "HSE06 relaxation of the perfect supercell, and band edges in the primitive cell, in our DFT code (216 atoms): 16 s on one H200.", "HSE06 electron–phonon couplings with the band edges in our DFT code (216 atoms): 194 s on one H100.", "DD-r²SCAN in our DFT code: both charges' relaxations, the points of both curves, and the searches for lower electronic states (216 atoms): 452 s on one H100.", "DD-r²SCAN relaxation of the perfect supercell, and band edges in the primitive cell, in our DFT code (216 atoms): 21 s on one H200.", "HISS in our DFT code: both charges' relaxations, the points of both curves, and the searches for lower electronic states (216 atoms): 328 s on one H100.", "HISS relaxation of the perfect supercell, and band edges in the primitive cell, in our DFT code (216 atoms): 27 s on one H200.", "r²SCAN in our DFT code: both charges' relaxations, the points of both curves, and the searches for lower electronic states (216 atoms): 3,919 s on 32 vCPUs (AMD EPYC 9755).", "r²SCAN relaxation of the perfect supercell, and band edges in the primitive cell, in our DFT code (216 atoms): 27 s on 32 vCPUs (AMD EPYC)."]}